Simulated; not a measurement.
{"formula": "Cu2ZnGeSe4", "space_group": "I-42m", "property": "point defect", "of": {"defect": "Li on Zn's site"}, "method": {"name": "HSE06 supercell at one k-point, with the atoms relaxed from where r²SCAN left them after a search in PBEsol, and corrected for its size, with r²SCAN's changes of energy in a larger supercell of 128 atoms", "program": "VASP 6.6.1, with our DFT code for the band gap and the permittivities, and pydefect 0.10.1 for the correction", "known_error": "Only two deep acceptors' levels were checked, which were 0.06 and 0.13 eV deeper than measured; those tests had no larger supercell, no relaxation in the hybrid and no host whose gap r²SCAN closes."}, "notes": ["Only the nearest neighbours are listed, so longer bonds may be left out.", "A shallow level's depth isn't the hybrid's own, since the model takes its mass and permittivity from the study in r²SCAN.", "The remaining notes are on the crystal's structure and ground state.", "Another structure of this formula, one from our own calculations in space group I-4, lies 5 meV per atom below the crystal.", "r²SCAN puts Cu's and Ag's filled d levels too high, so such a compound's gap is typically 0.6 to 1.1 eV too narrow, and can close."], "caution": "Some of these results are doubtful; see the notes after them.", "structure": {"cell": {"a": 5.58, "c": 11.187}, "sites": [["Cu", "4d", 0, 0.5, 0.25], ["Zn", "2a", 0, 0, 0], ["Ge", "2b", 0, 0, 0.5], ["Se", "8i", 0.2451, 0.2451, 0.3709]], "relaxed_in": "r²SCAN", "starting_structure": "a calculated one from the Materials Project"}, "values": {"host_band_gap_eV": 0.92, "stable_charges": [0, -1], "transition_levels": [{"charges": "0/-1", "above_valence_band_eV": 0.04, "below_conduction_band_eV": 0.88, "kind": "shallow acceptor"}]}, "ground_state": {"method": "r²SCAN", "program": "our DFT code", "energy_above_hull_meV_per_atom": 8, "magnetic_order": "none"}, "notes_on_the_results": {"notes": ["Charges from +1 to −1 were calculated, in a supercell of 48 atoms whose images lie 10.4 Å apart. There, at one mean-value k-point, away from Γ, VASP relaxed seven defect structures with PBEsol, and then, with r²SCAN, the best at each charge that the defect held. A relaxation stops, often at its first step in the second functional, once it is predicted to gain under 4 meV more in the first or 8 meV in the second, and that gain is counted. One that runs out of steps may have up to 50 meV left. The size correction (after Kumagai and Oba) uses a static permittivity of 12.8 to 13.3 by axis, from our DFT code's perturbation theory with r²SCAN. That functional gives this crystal a direct gap of only 0.09 eV, so the permittivity is a rough one, from a coarse k-mesh that avoids the points of high symmetry.", "VASP then relaxed the perfect cell and two of the defect's structures in HSE06, on the same lattice. The perfect cell's atoms moved by up to 0.04 Å, which gained 0.13 eV, and the defect's structures were given the same moves beforehand. The valence-band top is the perfect cell's highest level, moved by r²SCAN's step from its k-point to the true top. The gap of 0.92 eV is HSE06's by our DFT code on r²SCAN's structure, plus the 0.12 eV by which relaxing widened it at the cell's k-point.", "With r²SCAN, VASP also relaxed the states that are stable or nearly so in a larger supercell, of 128 atoms whose images lie 15.8 Å apart, and corrected them likewise. That changed their energies by −0.01 eV at −1. HSE06 wasn't run in that cell, and its energies at those charges are given the same changes.", "As the Fermi level rises through the gap, the defect's charge goes from 0 to −1. (0/−1) is shallow: no deeper state of its hole was found, and a hydrogen-like model with a calculated band mass of 0.5 free-electron masses binds it by roughly 0.04 eV. No positive state was found to be stable in the gap.", "Counting from the valence-band top, the study from r²SCAN's energies, in HSE06's gap of 0.80 eV on r²SCAN's structure, has (0/−1) shallow, about 0.04 eV from the valence-band top by a hydrogen-like model.", "At a charge of −1, it has 4 Se at 2.51 Å, where Zn had 4 Se at 2.48 Å.", "The defect's own relaxation in HSE06 gained 0.02 eV at 0 and 0.01 eV at −1."]}, "run_times": {"this_property": ["Our DFT code, r²SCAN single point (8 atoms, 75 k-points): 7 s on 4 vCPUs (AMD EPYC).", "Our DFT code, HSE06 single point with band energies, 2 runs (8 atoms, 5×5×5 k-mesh): 74 s (bands at 2 k-points) and 80 s (bands at 3 k-points) on 16 vCPUs (AMD EPYC).", "Our DFT code, HSE06 single point (8 atoms, 5×5×5 k-mesh): 39 s on 16 vCPUs (AMD EPYC).", "Our DFT code, r²SCAN single point with band energies (8 atoms, 147 k-points, bands at 4 k-points): 9 s on 4 vCPUs (AMD EPYC).", "Our DFT code, r²SCAN DFPT permittivity and Born charges with their ground state (8 atoms, 75 k-points): 11 min on 4 vCPUs (AMD EPYC).", "Our DFT code, r²SCAN DFPT Γ-point phonons with their ground state (8 atoms, 75 k-points): 12 min on 16 vCPUs (AMD EPYC).", "pydefect, finite-size charge corrections, 8 runs: 2 to 3 s each on 4 vCPUs (AMD EPYC), summing to 20 s.", "Its runs, timed or not, include those on the perfect crystal, and the semilocal search for the defect's structures."]}}